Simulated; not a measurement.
{"material": "amorphous Al₆₈Si₃₂ oxynitride with 31% N", "nominal_atomic_percent": {"Al": 27.9, "N": 18.28, "O": 40.69, "Si": 13.13}, "how_its_cells_were_made": "The learned potential PET-MAD-S 1.6 cooled 6 melts of about 100 atoms (starting temperature 3300 to 4100 K) at 73 to 91 K/ps, with its pressure corrected to DFT's, to 45% of their starting temperature, and then to 300 K in a few ps. VASP, in r²SCAN+rVV10 without spin, then relaxed each glass's atoms and volume at 0 K. Springs kept the hot anions from pairing. So fast a quench leaves more disorder than a real glass has, and the composition may really crystallise or unmix.", "cells": 6, "density": {"method": "The volume that VASP's r²SCAN+rVV10 gave after the learned potential's quench.", "known_error": "It was 4% from the measured density (root mean square) in 45 oxide glasses and dense films.", "g_per_cm3": 3.04}, "thermal_conductivity": {"method": "Calculated by the harmonic theory of Allen and Feldman, in r²SCAN+rVV10 without spin, by our plane-wave PAW DFT code. That relaxed each cell's atoms again at its volume, to 0.003 eV/Å, and found its force constants by perturbation theory, at 500 eV and Γ. They were interpolated to 4×4×4 wavevectors, with the long-ranged forces of the Born charges. A mode's diffusivity sums its couplings to the others by the heat flux, and we gave that sum's delta function a Gaussian's standard deviation of 1.6 meV, which is four spacings of the lower half of the modes. The modes have Bose–Einstein statistics, and the structure is frozen at every temperature. Anharmonicity, the long free paths of sound waves, any electrons' heat and a film's interfaces are left out.", "known_error": "It usually reads low, and it failed its check on films. For about 55 bulk oxide glasses at room temperature, it gave a median 0.8 of the measured value, and 0.65 to 1.1 for eight in ten. About a quarter of those were measured as diffusivities, which we multiplied by our own heat capacities. For 19 oxide and nitride films the median was 0.8 too, but that range was 0.5 to 1.6, and it predicted the changes between one laboratory's films no better than assuming none. In–Zn and In–Ga–Zn oxides read 0.45 to 0.75, and no oxide of Hf or Zr could be checked. Other temperatures are nearly unchecked, and the cold values can be much lower still, as Si₃N₄'s was at 100 K.", "numerical_tests": "In tests on three to fourteen oxide cells each, other k-points, a higher cutoff or HSE06 moved the value at 300 K by under 2%. Twice the atoms moved Al₂O₃'s by 2%, and SiO₂'s by −1 ± 8%. VASP's force constants, with our own sum, agreed within 3% in two cells.", "cautions": ["Some of these results are doubtful; see the notes after them."], "at_300_k_w_per_m_k": 1.39, "its_standard_error_over_the_cells": 0.02, "by_cell_at_300_k_w_per_m_k": {"1": 1.32, "2": 1.41, "3": 1.41, "4": 1.34, "5": 1.41, "6": 1.47}, "thermal_diffusivity_at_300_k_mm2_per_s": 0.608, "by_temperature_w_per_m_k": {"100 K": 0.531, "150 K": 0.845, "200 K": 1.08, "250 K": 1.26, "300 K": 1.39, "400 K": 1.56, "500 K": 1.66, "600 K": 1.73}, "notes_on_the_results": {"cautions": ["In cells 1, 2, 3, 5 and 6, halving or doubling the Gaussian changes the value at 100 K by 11 to 14%."]}}, "minimum_thermal_conductivity": {"method": "Cahill and Pohl's formula, for comparison, with the speeds of sound from Voigt's averages of VASP's r²SCAN+rVV10 elastic constants. For those a learned potential proposed how the ions follow a strain.", "known_error": "For about 75 oxides and nitrides, the value at 300 K was a median 1.0 times the measured one, and 0.7 to 1.6 for eight in ten. Such cells' Young's moduli average about a fifth under the measured ones, so the speeds are probably a tenth low.", "longitudinal_and_transverse_speeds_km_per_s": [8.47, 4.72], "at_300_k_w_per_m_k": 1.5, "at_high_temperature_w_per_m_k": 2.0}, "thermodynamics": {"method": "Our harmonic sums over the same r²SCAN+rVV10 modes of our DFT code, at constant volume.", "known_error": "They weren't checked against measurements. They leave out anharmonicity, expansion, the glass transition and the configurational entropy.", "heat_capacity_j_per_g_k": {"100 K": 0.207, "150 K": 0.374, "200 K": 0.524, "250 K": 0.651, "300 K": 0.754, "400 K": 0.902, "500 K": 0.995, "600 K": 1.06}, "vibrational_entropy_at_300_k_j_per_k_and_mole_of_atoms": 12.3, "zero_point_energy_mev_per_atom": 97.7}, "vibrations": {"method": "Our sums over the same harmonic r²SCAN+rVV10 modes and Allen–Feldman diffusivities of our DFT code, with the cells pooled. A participation ratio is 1 where all atoms share a mode's energy equally.", "known_error": "They weren't checked against measurements. In four cells of various glasses, VASP's wavenumbers agreed within about 5 cm⁻¹ (root mean square). So small a cell describes the lowest band poorly, and overstates a localised mode's participation ratio.", "columns": ["per cent of the modes", "their mean diffusivity in mm²/s", "per cent of the conductivity at 300 K", "their mean participation ratio at Γ", "per cent of the infrared intensity at Γ, by the Born charges of every cell"], "by_wavenumber_per_cm": {"0 to 100": [1.8, 1.687, 7.9, 0.27, 0.3], "100 to 200": [9.6, 0.85, 20.9, 0.47, 1.3], "200 to 300": [14.0, 0.72, 23.9, 0.48, 3.2], "300 to 400": [14.1, 0.639, 19.3, 0.48, 6.8], "400 to 500": [11.5, 0.543, 11.6, 0.47, 8.0], "500 to 600": [10.9, 0.44, 7.5, 0.43, 10.9], "600 to 700": [10.1, 0.311, 4.0, 0.37, 16.3], "700 to 800": [9.2, 0.246, 2.3, 0.27, 19.3], "800 to 900": [7.1, 0.243, 1.4, 0.2, 13.6], "900 to 1000": [5.8, 0.201, 0.7, 0.13, 8.9], "1000 to 1100": [4.1, 0.219, 0.4, 0.1, 8.4], "1100 to 1200": [1.5, 0.156, 0.1, 0.05, 2.5], "1200 to 1300": [0.2, 0.059, 0.0, 0.02, 0.6]}}, "dielectric_response": {"method": "Perturbation theory in r²SCAN+rVV10 by our DFT code, on a shifted 2×2×2 mesh, with the ions' part from the harmonic modes at Γ. One soft mode can dominate that part in a cell, so these are medians over every cell.", "known_error": "These weren't themselves checked against measurements. In 356 oxide cells both constants were a median 2% above those of a method in VASP, whose static constant erred by about 25% against measured oxides. That one was 1.6 to 1.8 times too high for five of nine films with much La or Zr, and only 0.4 to 0.6 of the four highest measured constants, those of Nb₂O₅, SrTa₂O₆, LaLuO₃ and a bismuth borate.", "electronic_dielectric_constant": 3.16, "static_dielectric_constant": 8.7, "mean_born_charges_e": {"Al": 2.78, "N": -2.23, "O": -1.91, "Si": 3.15}}, "run_times": ["r²SCAN+rVV10 relaxation, perturbation theory with a field and Allen–Feldman sums in our DFT code, 6 runs (100 to 102 atoms): 336 to 415 s each on 16 vCPUs (AMD EPYC)."]}